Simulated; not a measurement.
{"formula": "P", "space_group": "Imma", "property": "Bader charges", "method": {"name": "r²SCAN, with Bader's analysis of the density", "program": "our DFT code", "known_error": "In our tests on over 100 crystals, our DFT code's and VASP's mean charges of an element differed by 0.01 e in the median, and by about 0.3 e at most, in perchlorates, where our DFT code's match a calculation with all the electrons."}, "notes": ["A Bader charge is not an oxidation state: in a salt it's usually smaller, and in an alloy it also counts how the atoms share the space.", "Our own script averages the atoms' charges, and gives any maximum of the density on a bond between two like atoms of a non-metal or metalloid to those atoms.", "Electrons between the atoms, as in an electride, count as an atom's unless the density has a maximum there."], "caution": "The crystal's structure or ground state is in some doubt; see the notes after the results.", "structure": {"cell": {"a": 3.4, "b": 5.05, "c": 3.734}, "sites": [["P", "4e", 0, 0.25, 0.0524]], "relaxed_in": "r²SCAN", "starting_structure": "a calculated one from the Open Quantum Materials Database"}, "values": {"mean_charges_e": {"P": 0.0}, "mean_basin_volumes_Å3": {"P": 16.0}}, "ground_state": {"method": "r²SCAN", "program": "our DFT code", "energy_above_hull_meV_per_atom": 116, "magnetic_order": "none"}, "notes_on_the_results": {"notes": ["The remaining notes are on the crystal's structure and ground state.", "The crystal lies 116 meV per atom above another structure of this formula, in space group P2/c, whose strongest bonds, judged by their lengths, form layers."]}, "run_times": {"this_property": ["Our DFT code, r²SCAN single point with Bader charges (2 atoms, 20×20×20 k-mesh): 17 s on 4 vCPUs (Intel Xeon)."]}}